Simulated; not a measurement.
{"formula": "AgHgTeI", "space_group": "R3m", "property": "electric field gradients and quadrupole couplings", "method": {"name": "r²SCAN+rVV10", "program": "dft", "known_error": "These runs use's own PAW data, which differ from the ground state's."}, "notes": ["The gradients are for atoms at rest. Vzz is the tensor's principal value of largest size. A coupling is the size of eQVzz/h, for the isotope's tabulated quadrupole moment Q (Stone, IAEA, INDC(NDS)-0833, 2021).", "Spin–orbit coupling is left out, which can move the gradients at and beside Hg, Te and I. In our tests it moved some heavy elements' by next to nothing, and Bi's in Bi₂Se₃ by over half.", "We haven't compared a gradient at Hg with measurement, so the known error doesn't cover it.", "The remaining notes are on the crystal's structure and ground state.", "r²SCAN+rVV10 puts Cu's and Ag's filled d levels too high, so such a compound's gap is typically 0.6 to 1.1 eV too narrow, and can close.", "With spin–orbit coupling a gap in r²SCAN+rVV10 is usually too narrow, so it needn't be nearer the real one than the gap without."], "structure": {"cell": {"a": 4.625, "c": 22.645}, "sites": [["Ag", "3a", 0, 0, 0], ["Hg", "3a", 0, 0, 0.487], ["Te", "3a", 0, 0, 0.1207], ["I", "3a", 0, 0, 0.621]], "relaxed_in": "r²SCAN+rVV10", "starting_structure": "a calculated one from the Alexandria database"}, "values": {"sites": {"Ag": {"Vzz_1e21_V_per_m2": -3.64, "asymmetry": 0.0}, "Hg": {"Vzz_1e21_V_per_m2": 25.9, "asymmetry": 0.0, "Vzz_axis": "along c (towards a neighbouring I)", "isotope": "201Hg", "quadrupole_coupling_size_MHz": 243, "highest_NQR_line_MHz": 121}, "Te": {"Vzz_1e21_V_per_m2": -22.7, "asymmetry": 0.0}, "I": {"Vzz_1e21_V_per_m2": 5.08, "asymmetry": 0.0, "isotope": "127I", "quadrupole_coupling_size_MHz": 84.5, "highest_NQR_line_MHz": 25.4}}}, "ground_state": {"method": "r²SCAN+rVV10", "program": "dft", "energy_above_hull_meV_per_atom": 40, "magnetic_order": "none"}, "run_times": {"this_property": ["r²SCAN+rVV10 single point with electric field gradients (4 atoms, 256 k-points): 22 s on 4 vCPUs (Intel Xeon)."]}}